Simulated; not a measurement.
{"formula": "VO2", "space_group": "P4/ncc", "property": "Bader charges", "method": {"name": "r²SCAN+U (U = 1 eV on V), with Bader's analysis of the density", "program": "our DFT code", "known_error": "In our tests on over 100 crystals, our DFT code's and VASP's mean charges of an element differed by 0.01 e in the median, and by about 0.3 e at most, in perchlorates, where our DFT code's match a calculation with all the electrons."}, "notes": ["Sites are numbered by element in the order of the structure's list, and are given only where an element's atoms differ by 0.05 e or more.", "A Bader charge is not an oxidation state: in a salt it's usually smaller, and in an alloy it also counts how the atoms share the space.", "Our own script averages the atoms' charges, and gives any maximum of the density on a bond between two like atoms of a non-metal or metalloid to those atoms.", "The remaining notes are on the crystal's structure and ground state.", "r²SCAN+U can choose the wrong magnetic order, or give one to a crystal that really has none.", "A U can give moments to a compound with one d electron that really has none, as it does the metal SrVO₃, and VO₂, whose ions really pair."], "caution": "The crystal's structure or ground state is in some doubt; see the notes after the results.", "values": {"mean_charges_e": {"V": 2.18, "O": -1.09}, "charges_of_unlike_sites_e": {"O1": -0.96, "O2": -1.22}, "mean_basin_volumes_Å3": {"V": 7.2, "O": 13.2}}, "structure": {"origin_choice": 2, "cell": {"a": 8.463, "c": 7.63}, "sites": [["V", "16g", 0.0475, 0.7272, 0.1256], ["O", "16g", 0.0905, 0.0889, 0.3757], ["O", "16g", 0.0981, 0.744, 0.3756]], "relaxed_in": "r²SCAN+U (U = 1 eV on V)", "starting_structure": "a calculated one from the Materials Project"}, "ground_state": {"method": "r²SCAN+U", "program": "our DFT code", "energy_above_hull_meV_per_atom": 15, "magnetic_order": "antiferromagnetic"}, "notes_on_the_results": {"notes": ["The remaining notes are on the crystal's structure and ground state.", "The crystal lies 15 meV per atom above another structure of this formula, one from our own calculations in space group P2_1/c.", "Another structure of this formula, a measured one (COD 3000344) in space group P2_1/c, lies 6 meV per atom below the crystal."]}, "run_times": {"this_property": ["Our DFT code, r²SCAN+U single point with Bader charges (48 atoms, 72 k-points, spin-polarised): 67 s on 16 vCPUs (AMD EPYC)."]}}